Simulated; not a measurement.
{"formula": "ScAgSn2", "space_group": "P4/mmm", "property": "electric field gradients and quadrupole couplings", "method": {"name": "r²SCAN", "program": "dft", "known_error": "In our tests on 74 crystals, 83 quadrupole couplings of various elements lay typically 10% from the measured ones, and within 25% four times in five, though small ones can be far off."}, "notes": ["The gradients are for atoms at rest. Vzz is the tensor's principal value of largest size. A coupling is the size of eQVzz/h, for the isotope's tabulated quadrupole moment Q (Stone, IAEA, INDC(NDS)-0833, 2021).", "Spin–orbit coupling is left out, which can move the gradients at and beside Sn. In our tests it moved some heavy elements' by next to nothing, and Bi's in Bi₂Se₃ by over half.", "The remaining notes are on the crystal's structure and ground state.", "r²SCAN puts grey tin, the reference for Sn, about 0.1 eV per atom too far below white tin, the metal (against the real difference in Mehl et al., arXiv:2010.07168). So a metal's formation energy can be about 0.1 eV too high for each Sn atom, as our fit to measured intermetallics also finds, with a wide scatter. That changes its energy above the hull only where elemental Sn is a competing phase."], "caution": "Some of these results are doubtful; see the notes after them.", "values": {"sites": {"Sc": {"Vzz_1e21_V_per_m2": -0.17, "asymmetry": 0.0, "Vzz_axis": "along c", "isotope": "45Sc", "quadrupole_coupling_size_MHz": 0.922, "highest_NQR_line_MHz": 0.198}, "Ag": {"Vzz_1e21_V_per_m2": 1.75, "asymmetry": 0.0}, "Sn": {"Vzz_1e21_V_per_m2": 18.3, "asymmetry": 0.53}}}, "structure": {"cell": {"a": 4.54, "c": 4.189}, "sites": [["Sc", "1a", 0, 0, 0], ["Ag", "1c", 0.5, 0.5, 0], ["Sn", "2e", 0, 0.5, 0.5]], "relaxed_in": "r²SCAN", "starting_structure": "a calculated one, made by putting other elements into a structure from the Materials Project or the Crystallography Open Database and relaxing it with the learned potential PET-OMat"}, "ground_state": {"method": "r²SCAN", "program": "dft", "energy_above_hull_meV_per_atom": 55, "magnetic_order": "none"}, "notes_on_the_results": {"notes": ["At Sc, a coarser mesh of k-points changes the gradient by 10%.", "At Ag and Sn, a coarser mesh of k-points may change the gradient by up to a quarter, or by 0.04 × 10²¹ V/m² where it is small."]}, "run_times": {"this_property": ["r²SCAN single point with electric field gradients (4 atoms, 11,664 k-points): 17 s on 16 vCPUs (AMD EPYC).", "r²SCAN single point with electric field gradients (4 atoms, 4,394 k-points): 24 s on 4 vCPUs (AMD EPYC).", "Together these used 6.1 vCPU-minutes."]}}